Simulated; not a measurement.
{"material": "amorphous Si₃₈Ge₂₃Se₃₉", "family": "infrared chalcogenide glasses", "design": {"base": "Ge", "second": "Se", "second_percent": 39, "third": "Si", "third_percent": 38, "fourth": null, "fourth_percent": 0}, "nominal_atomic_percent": {"Ge": 23.0, "Se": 39.0, "Si": 38.0}, "method": "A learned potential (a NEP) cooled 6 melts of about 100 atoms (starting temperature 1200 K) at 0.7 K/ps, under 0.3 GPa, and another, PET-MAD, annealed them. r²SCAN+rVV10 then relaxed each glass's atoms and volume at 0 K. The melts were cooled under a load, which was chosen to bring six trial glasses near their measured densities. So fast a quench leaves more disorder than a real glass has, and the composition may really crystallise or unmix. VASP then calculated the cells in r²SCAN+rVV10 at one k-point, without spin. A cell counts as relaxed if no force is over 0.15 eV/Å. A learned potential proposes how the ions follow a strain or a field, and directions in which it slides are pinned. That can leave one cell's modulus a fifth too high. The moduli are Voigt's averages, an upper bound. Neighbours are counted within 0.4 Å of the sum of their covalent radii but not across four-membered rings, and their means are over the atoms. The mean bond length averages each kind of bond's median. The formation energy is from the elements' crystals and molecules, whose runs had their own cutoff and k-meshes, with no correction. The electrons' responses are plain r²SCAN's. The spectrum is of independent electrons on a finer mesh, with the empty bands raised by HSE06's shift. Tauc's line is fitted where α is 100,000 to 400,000 per cm. The index is at 1550 nm, from that spectrum alone. The index leaves out the defects' absorption, below the Tauc gap or under 0.25 eV in r²SCAN. A nearly gapless cell's index can be a fifth from the others'.", "check_against_measurements": {"summary": "Against measurements on chalcogenide films and glasses, this method's mean error, and its root-mean-square error in a change, were: density 3% low and 4% (32 cases, and 1 with no value); Young's modulus 14% low and 20% (32 cases); index 7% high and 11% (18 cases); dielectric constant κ 4% high and 24% (8 cases, and 2 with no value); Tauc gap 22% low and 29% (27 cases). Over amorphous materials of all sorts, they were 1% high and 2% for 50 bond lengths, and 1% high and 13% for 53 coordination numbers. Between like materials the Tauc gap did no better than predicting no change. There were too few cases to judge dielectric constant κ. No formation energy or thermal conductivity was compared.", "properties": {"density": {"bar": "met", "least_change_taken_as_resolved": "10%"}, "Young's modulus": {"bar": "missed, with an error in a change of 20%, against a bar of 13% and 44% for predicting no change", "least_change_taken_as_resolved": "22%"}, "refractive index": {"bar": "missed, with an error in a change of 11%, against a bar of 3.5% and 22% for predicting no change", "least_change_taken_as_resolved": "13%"}, "mean bond length": {"bar": "missed, with an error in a change of 2.7% among films, against a bar of 2% and 22% for predicting no change", "least_change_taken_as_resolved": "4%"}, "mean coordination number": {"bar": "missed, with an error in a change of 13% (15% among films), against a bar of 10% and 69% for predicting no change", "least_change_taken_as_resolved": "17%"}}, "failed": {"Tauc gap, between like materials": "an error in a change of 29%, against a bar of 9% and 24% for predicting no change"}}, "remarks": ["Tauc's line is fitted to the cells' mean r²SCAN spectrum of independent electrons, raised by that much, where α is 100,000 to 400,000 cm⁻¹."], "caution": "Some of these results are doubtful; see the notes after them.", "density_g_per_cm3": {"mean": 3.775, "standard_error": 0.031, "cells": 6}, "youngs_modulus_gpa": {"mean": 42.972, "standard_error": 1.873, "cells": 6}, "refractive_index": {"mean": 3.055, "standard_error": 0.036, "cells": 4}, "static_dielectric_constant": {"mean": 12.056, "standard_error": 0.956, "cells": 4}, "tauc_gap_ev": {"mean": 1.314, "standard_error": 0.084, "cells": 4}, "mean_coordination": {"mean": 3.213, "standard_error": 0.004, "cells": 6}, "mean_bond_length_angstrom": {"mean": 2.381, "standard_error": 0.005, "cells": 6}, "formation_energy_ev_per_atom": {"mean": -0.105, "standard_error": 0.004, "cells": 6}, "reuss_lower_bound_on_youngs_modulus_gpa": 41.091, "neighbours": {"Ge": {"Ge": {"number": 1.275, "median_distance_angstrom": 2.498}, "Se": {"number": 1.0, "median_distance_angstrom": 2.489}, "Si": {"number": 1.42, "median_distance_angstrom": 2.422}}, "Se": {"Ge": {"number": 0.59, "median_distance_angstrom": 2.489}, "Si": {"number": 1.573, "median_distance_angstrom": 2.303}}, "Si": {"Ge": {"number": 0.86, "median_distance_angstrom": 2.422}, "Se": {"number": 1.614, "median_distance_angstrom": 2.303}, "Si": {"number": 1.526, "median_distance_angstrom": 2.356}}}, "spectrum": {"note": "Near and below the gap it includes the defect states that so fast a quench leaves.", "photon_energy_ev": [0.3, 0.8, 1.3, 1.8, 2.3, 2.8, 3.3, 3.8, 4.3], "epsilon_2": [0.0, 0.944, 1.102, 2.663, 3.912, 5.719, 8.149, 10.118, 11.093]}, "notes_on_the_results": {"remarks": ["Cell 2's response to a field is kept, but is doubtful. Its gap in r²SCAN is under 0.25 eV on the spectrum's finer mesh, and defect levels often inflate such a cell's ε∞, which here is 10.4.", "Where a cell's gap on that mesh is over 0.25 eV, ε∞ is 8.6, 8.3, 8.5.", "HSE06's highest filled and lowest empty levels at Γ, which may be a defect's, lie 0.81, 0.59, 1.30, 1.28 eV apart in the cells. It puts the six levels on each side of the gap 0.41 eV further apart, on average, than r²SCAN does.", "The cells' own indices are 3.031, 3.157, 3.000, 3.029, and those cells' mean density is 3.745 g/cm³."]}, "run_times": ["melt and quench on a learned NEP in LAMMPS, and an anneal on PET-MAD-S 1.6, 6 runs (100 atoms): 994 to 1,846 s each on 4 vCPUs (AMD EPYC).", "r²SCAN+rVV10 relaxation in VASP, 6 runs (100 atoms): 340 to 1,482 s each on 16 vCPUs (AMD EPYC).", "r²SCAN response to a field in VASP, 4 runs (100 atoms): 1,239 to 5,072 s each on 16 vCPUs (AMD EPYC, Intel Xeon).", "r²SCAN+rVV10 force constants in VASP, 4 runs (100 atoms): 343 to 655 s each on 16 vCPUs (AMD EPYC, Intel Xeon).", "r²SCAN+rVV10 elastic constants in VASP, 6 runs (100 atoms): 567 to 1,077 s each on 16 vCPUs (AMD EPYC, Intel Xeon).", "HSE06 levels in VASP, 4 runs (100 atoms): 127 to 151 s each on 16 vCPUs (AMD EPYC).", "r²SCAN optical spectrum in VASP, 4 runs (100 atoms): 357 to 594 s each on 16 vCPUs (AMD EPYC, Intel Xeon)."]}